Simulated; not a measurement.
{"formula": "Sr3ScP3", "space_group": "P2_1/c", "property": "point defect", "of": {"defect": "Tb on Sr's site", "site": ["Sr", "4e", 0.3125, 0.7356, 0.79]}, "method": {"name": "r²SCAN+rVV10 supercell at one k-point, searched from several starting structures in PBEsol, corrected for its size, and set against HSE06's band edges, with the 4f electrons of Tb held in the core, as many as Tb³⁺ has", "program": "VASP 6.6.1, with our DFT code for the band edges and the permittivity, our DFT code for the search for higher spins, and pydefect 0.10.1 for the correction", "known_error": "This sort of defect wasn't checked systematically, but donors' levels deeper than 0.1 eV were 0.4 eV from measured ones on average, and anion vacancies' 0.6 eV; any level at which the 4f shell of Tb gains or loses an electron is missing, and so is any charge that needs one; formation energies were 0.5 eV off for Schottky and Frenkel pairs, nearly all in halides, and a like calculation of neutral oxygen vacancies was 0.8 eV off."}, "notes": ["The remaining notes are on the crystal's structure and ground state.", "The gap in r²SCAN+rVV10 is typically 20 to 30% too narrow, by our tests."], "caution": "Some of these results are doubtful; see the notes after them.", "structure": {"cell": {"a": 8.717, "b": 7.664, "c": 12.157, "beta": 96.72}, "sites": [["Sr", "4e", 0.0901, 0.1666, 0.1269], ["Sr", "4e", 0.3125, 0.7356, 0.79], ["Sr", "4e", 0.4008, 0.2336, 0.9201], ["Sc", "4e", 0.1716, 0.5882, 0.0486], ["P", "4e", 0.0842, 0.0584, 0.3644], ["P", "4e", 0.2584, 0.6068, 0.5131], ["P", "4e", 0.3805, 0.0766, 0.6636]], "relaxed_in": "r²SCAN+rVV10", "starting_structure": "a calculated one from the Alexandria database"}, "values": {"host_band_gap_eV": 2.35, "stable_charges": null, "transition_levels": [{"charges": "+1/0", "above_valence_band_eV": null, "below_conduction_band_eV": null}], "formation_energy_with_fermi_level_at_valence_band_top_eV": {"+1": -0.76, "0": null, "-1": 3.55}, "formation_energy_with_fermi_level_in_mid_gap_eV": 0.41, "growth_for_these_energies": {"favours_the_defect": "most", "chemical_potentials_from_elements_at_0_K_eV": {"Tb": -1.21, "Sr": -0.41}, "in_equilibrium_with": ["the phases into which the crystal would decompose, in its place", "solid Sr₃P₂ from the Materials Project", "solid Sr₅P₃ (structure by analogy)", "solid TbP from the Materials Project"]}, "unpaired_electrons_outside_4f_shells": {"+1": 0, "0": 1}}, "ground_state": {"method": "r²SCAN+rVV10", "program": "our DFT code", "energy_above_hull_meV_per_atom": 33, "magnetic_order": "none"}, "notes_on_the_results": {"notes": ["Charges from +1 to −1 were calculated, in a supercell of 56 atoms whose images lie 11.6 Å apart. There, at one mean-value k-point, away from Γ, VASP relaxed twelve defect structures with PBEsol, and then, with r²SCAN+rVV10, the best at each charge that the defect held. A relaxation stops, often at its first step in the second functional, once it is predicted to gain under 4 meV more in the first or 8 meV in the second, and that gain is counted. One that runs out of steps may have up to 50 meV left. The size correction (after Kumagai and Oba) uses a static permittivity of 13.9 to 14.9 by axis. Of three sites it is on the one that is lowest at a charge of +1, by 0.18 and 0.23 eV in PBEsol. Its other charges were started only there, and on another site its levels may differ.", "Aligned by the mean electrostatic potential, HSE06's valence-band top lies 0.25 eV below r²SCAN+rVV10's, and its conduction-band bottom 0.22 eV above r²SCAN+rVV10's, whose gap is 1.89 eV with the supercell's settings. Unless it is said below, a deep level stays put while those edges move, so its depth changes by that edge's shift.", "It isn't known whether the defect can turn negative.", "At a charge of +1, it has 5 P at 2.72 to 3.40 Å and 1 Sc at 3.35 Å, where Sr had 5 P at 2.93 to 3.49 Å and 1 Sc at 3.33 Å. At a charge of 0 the defect has the localised electron. 32% of its orbital is on one Sc, with 27% on another Sc and 18% on one Tb nearby. The first Sc's 4 bonds to P, of 2.50 to 2.58 Å, lengthen by between 0.00 and 0.03 Å.", "These energies put the crystal 13 meV per atom above its competing phases of other formulas, which is within the functional's error, so it is taken as level with them, which narrows the chemical potentials' range or fixes them.", "Where a closed shell's last filled and first empty orbitals lay close in energy and were at least partly localised, our DFT code relaxed it in r²SCAN+rVV10 both without spin and as a triplet. For the charge of −1, where they lay 0.04 eV apart, the triplet was then relaxed in VASP too, and there it lies 0.34 eV lower than the closed shell once the spread carriers have moved with the band edges (0.12 eV lower before), and so takes its place. No state with opposed spins and no net moment was sought.", "The following capture's numbers are only for information, and aren't settled, since the energy of one of its two charges isn't. At a charge of 0 the defect can capture a hole from the valence-band top, which frees 1.92 eV. The atoms then move, by 1.5 amu^½ Å in mass-weighted distance, and give 0.21 eV to phonons, so the emission peaks at 1.71 eV. Of that relaxation, 0.12 eV is the correction for the cell's size, mostly for the ions' polarisation beyond it. The motion and its forces are only those within the cell. By the forces that set off that motion, the phonons' mean energy is 31 meV, and so the Huang–Rhys factor is 6.9. That makes the band 0.19 eV wide at half its height in the cold, and 0.26 eV at 300 K. The two states' parabolas cross 3.5 eV up, which is the classical barrier to capture without light. Any error in HSE06's gap passes into these energies.", "The 4f electrons of Tb are held in the core, so any band edge, level or trapping that they would bring is left out. At a charge of −1 the extra electrons spread widely from each of the search's usual starting structures that settled in PBEsol, whose conduction band lies too low. So four distorted starting structures were relaxed again at a k-point where that band lies 0.10 eV higher. None gave a settled structure with those electrons localised in the gap. The triplet at that charge comes from a separate test. A DX centre isn't ruled out.", "This method gives each carrier all of its band edge's move from r²SCAN to HSE06, or none of it, though a carrier may really take a part. Carriers in a wide orbital are given all of it, which raises the calculated state by 0.2 eV at a charge of −1, and may be too much. That leaves the list of stable charges unsettled.", "At a charge of 0 the electron is loosely trapped. In our tests such ones came out up to 1.1 eV deeper than in HSE06, so that charge's energy and levels aren't settled.", "These numbers aren't settled, and are only for information. The charges that came out stable are +1 and 0. With the Fermi level at the valence-band top, the formation energy came out at 1.16 eV at a charge of 0. A localised carrier's energy is from an orbital of the distorted cell without it, and moves with its band edge from r²SCAN to HSE06. Counted from the valence-band top, the runs put the level (+1/0) at 1.92 eV.", "With the Fermi level less than 0.76 eV above the valence-band top its energy is below zero, so it would form until it had pushed the Fermi level back.", "At a charge of −1, where it isn't stable, the last carriers may be the band's own, which only so small a cell holds near the defect. Only the nearest neighbours are listed, so longer bonds may be left out.", "The remaining notes are on the crystal's structure and ground state.", "The crystal lies 33 meV per atom above another structure of this formula, one built by analogy with a form of Sr₃InP₃, in space group Pnma."]}, "run_times": {"this_property": ["Our DFT code, r²SCAN single point (28 atoms, 18 k-points): 25 s on 4 vCPUs (Intel Xeon).", "Our DFT code, r²SCAN single point (28 atoms, 48 k-points): 15 s on 16 vCPUs (AMD EPYC).", "Our DFT code, r²SCAN single point with band energies, 4 runs (28 atoms): from 14 s (18 k-points, bands at 24 k-points) to 28 s (18 k-points, bands at 58 k-points) on 16 vCPUs, summing to 77 s.", "Our DFT code, HSE06 single point with band energies (28 atoms, 12 k-points, bands at 3 k-points): 4.4 min on 32 vCPUs (Intel Xeon).", "Our DFT code, r²SCAN DFPT Γ-point phonons, permittivity and Born charges with their ground state (28 atoms, 18 k-points, further k-points of its own for the field's response): 5.0 min on 16 vCPUs (Intel Xeon).", "pydefect, finite-size charge corrections, 20 runs: 2 to 4 s each on 4 vCPUs, summing to 50 s.", "Our DFT code, r²SCAN+rVV10 relaxation of a supercell's atoms, to compare its spins, 2 runs (56 atoms, 1 k-point): 93 s (3 steps) and 3.7 min (spin-polarised, 4 steps) on 4 vCPUs (Intel Xeon).", "Its runs, timed or not, include those on the perfect crystal, and any on an element, but not those behind its hull of competing phases."]}}